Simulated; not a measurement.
{"formula": "BaCa3Pt", "space_group": "P-1", "property": "electric field gradients and quadrupole couplings", "method": {"name": "r²SCAN+rVV10", "program": "dft", "known_error": "These runs use's own PAW data, which differ from the ground state's."}, "notes": ["The gradients are for atoms at rest. Vzz is the tensor's principal value of largest size. A coupling is the size of eQVzz/h, for the isotope's tabulated quadrupole moment Q (Stone, IAEA, INDC(NDS)-0833, 2021). A site's number counts its element's sites in the structure's order.", "Spin–orbit coupling is left out, which can move the gradients at and beside Pt. In our tests it moved some heavy elements' by next to nothing, and Bi's in Bi₂Se₃ by over half."], "caution": "Some of these results are doubtful; see the notes after them.", "values": {"sites": {"Ba": {"Vzz_1e21_V_per_m2": -4.29, "asymmetry": 0.9, "isotope": "137Ba", "quadrupole_coupling_size_MHz": 24.5, "highest_NQR_line_MHz": 13.8}, "Ca1": {"Vzz_1e21_V_per_m2": -3.42, "asymmetry": 0.14, "isotope": "43Ca", "quadrupole_coupling_size_MHz": 3.37, "highest_NQR_line_MHz": 0.722}, "Ca2": {"Vzz_1e21_V_per_m2": -3.99, "asymmetry": 0.28, "isotope": "43Ca", "quadrupole_coupling_size_MHz": 3.94, "highest_NQR_line_MHz": 0.837}, "Ca3": {"Vzz_1e21_V_per_m2": -2.77, "asymmetry": 0.05, "isotope": "43Ca", "quadrupole_coupling_size_MHz": 2.73, "highest_NQR_line_MHz": 0.585}, "Pt1": {"Vzz_1e21_V_per_m2": 20.2, "asymmetry": 0.12, "Vzz_axis": "towards a neighbouring Ba"}, "Pt2": {"Vzz_1e21_V_per_m2": 5.37, "asymmetry": 0.82, "Vzz_axis": "at 29° to its shortest bond (to Ca)"}}}, "structure": {"cell": {"a": 6.992, "b": 7.951, "c": 8.142, "alpha": 117.19, "beta": 90.54, "gamma": 90.09}, "sites": [["Ba", "2i", 0.1789, 0.8639, 0.6328], ["Ca", "2i", 0.1885, 0.3585, 0.1215], ["Ca", "2i", 0.3164, 0.8566, 0.1218], ["Ca", "2i", 0.3302, 0.3811, 0.6513], ["Pt", "1a", 0, 0, 0], ["Pt", "1e", 0.5, 0.5, 0]], "relaxed_in": "r²SCAN+rVV10", "starting_structure": "a calculated one from the Alexandria database"}, "ground_state": {"method": "r²SCAN+rVV10", "program": "dft", "energy_above_hull_meV_per_atom": 52, "magnetic_order": null}, "notes_on_the_results": {"notes": ["By Löwdin's projections in the DFT code, Pt1's d orbitals hold 9.17 electrons, and dxy + dx²−y² − (dxz + dyz)/2 − dz² is +0.05, with z along the axis of Vzz; Pt2's d orbitals hold 9.19 electrons, and dxy + dx²−y² − (dxz + dyz)/2 − dz² is +0.01, with z along the axis of Vzz. These counts move charge from anions to cations, so they compare only between sites with like neighbours, and to about 0.03 electron. A positive imbalance makes Vzz more positive, but uneven p orbitals, which aren't counted, often outweigh it.", "The gradient at Pt1 and Pt2 is what is left of large parts that cancel.", "At Ba, Ca1, Ca2 and Ca3, a coarser mesh of k-points may change the gradient by up to a quarter, or by 0.04 × 10²¹ V/m² where it is small.", "We haven't compared a gradient at Pt1 and Pt2 with measurement, so the known error doesn't cover it.", "Where the asymmetry is near 1, Vzz's sign and axis say little.", "The remaining notes are on the crystal's structure and ground state.", "Another structure of this formula, one from Alexandria in space group I4mm, lies 13 meV per atom below the crystal."]}, "run_times": {"this_property": ["r²SCAN+rVV10 single point with electric field gradients (10 atoms, 1,080 k-points): 2.1 min on 16 vCPUs (Intel Xeon).", "r²SCAN+rVV10 single point with electric field gradients on a coarser k-mesh as a check (10 atoms, 512 k-points): 51 s on 16 vCPUs (Intel Xeon).", "r²SCAN+rVV10 single point (10 atoms, 240 k-points): 52 s on 16 vCPUs (Intel Xeon).", "Together these used 62 vCPU-minutes."]}}